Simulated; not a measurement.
{"formula": "VB", "space_group": "Cmcm", "property": "phonon spectrum", "method": {"name": "harmonic phonons by finite displacements in r²SCAN", "program": "The DFT code for the forces and phonopy 4.13 for the interpolation, with our own scripts for the force constants and sums", "known_error": "In our tests on crystals that r²SCAN makes metals without moments, the entropy at 298 K was typically 2% from the measured one and at worst 13% too low (13 crystals), the highest optical frequency at Γ, without any longitudinal shift, typically 4% and at worst 14% (14), and the zone's boundary wasn't tested."}, "notes": ["The force constants are from frozen waves at 12 distinct wavevectors, on a superlattice that is at least 8 Å across.", "The electrons are smeared by 0.15 eV, which weakens any anomaly that comes from the Fermi surface.", "On a superlattice under 10 Å across the displacements may be off by 5% or more, since it has few of the long waves on which they rest.", "The sums over the modes are given whether or not the crystal survives to each temperature, and leave out anharmonicity, thermal expansion and the electrons' part.", "The k-points can move a metal's low modes far: in our tests a denser mesh raised one by half in one metal, and made a large imaginary one real in another.", "An instability that the Fermi surface causes between the calculated wavevectors could be missed, as could a weak one to a uniform strain.", "The Debye temperature is that of a Debye spectrum with the same mean frequency, and can lie far from the usual one, which rests on the sound waves.", "The dispersion's lines are in the reciprocal axes of the conventional cell, and run from Γ up to the wave that doubles the primitive cell. A point with * is interpolated, which is least sure for the lowest branches, and can make a real mode imaginary. On a superlattice under 10 Å across, a low mode with * can be off by half or more, as one was in our test of HfVGe.", "Wavevectors q are in the reciprocal axes of the conventional cell."], "structure": {"cell": {"a": 3.031, "b": 8.004, "c": 2.957}, "sites": [["V", "4c", 0, 0.1476, 0.25], ["B", "4c", 0, 0.4373, 0.25]], "relaxed_in": "r²SCAN", "starting_structure": "a measured one from the Crystallography Open Database"}, "values": {"has_imaginary_modes": false, "highest_frequency_cm-1": 818, "optical_frequencies_at_gamma_cm-1": [287, 306, 367, 549, 588, 612, 625, 683, 791], "frequencies_at_zone_boundary_cm-1": {"q = (1, 0, 0)": [204, 204, 260, 274, 333, 355, 543, 556, 599, 601, 711, 796], "q = (1/2, 1/2, 0)": [290, 290, 305, 320, 338, 358, 517, 548, 644, 673, 684, 803], "q = (0, 0, 1/2)": [300, 300, 301, 301, 372, 372, 572, 572, 599, 599, 790, 790], "q = (1, 0, 1/2)": [311, 311, 312, 312, 370, 370, 579, 579, 599, 599, 783, 783], "q = (1/2, 1/2, 1/2)": [323, 323, 329, 329, 346, 346, 569, 569, 650, 650, 780, 780]}, "dispersion_cm-1": {"(ζ, 0, 0)": {"ζ = 0": [0, 0, 0, 287, 306, 367, 549, 588, 612, 625, 683, 791], "ζ = 1/4*": [174, 194, 243, 307, 333, 356, 535, 566, 634, 645, 679, 798], "ζ = 1/2": [289, 295, 321, 322, 326, 351, 517, 544, 645, 675, 682, 803], "ζ = 3/4*": [250, 273, 281, 291, 327, 351, 532, 549, 627, 638, 700, 798], "ζ = 1": [204, 204, 260, 274, 333, 355, 543, 556, 599, 601, 711, 796]}, "(0, ζ, 0)": {"ζ = 0": [0, 0, 0, 287, 306, 367, 549, 588, 612, 625, 683, 791], "ζ = 1/4*": [66, 66, 113, 288, 307, 369, 548, 586, 611, 622, 691, 793], "ζ = 1/2": [126, 126, 213, 286, 304, 373, 546, 579, 607, 613, 705, 795], "ζ = 3/4*": [177, 178, 273, 289, 291, 369, 544, 565, 601, 605, 711, 796], "ζ = 1": [204, 204, 260, 274, 333, 355, 543, 556, 599, 601, 711, 796]}, "(0, 0, ζ)": {"ζ = 0": [0, 0, 0, 287, 306, 367, 549, 588, 612, 625, 683, 791], "ζ = 1/8*": [92, 96, 142, 304, 311, 363, 561, 581, 611, 621, 683, 799], "ζ = 1/4*": [179, 183, 256, 320, 340, 353, 568, 585, 607, 610, 696, 814], "ζ = 3/8*": [252, 254, 317, 320, 350, 369, 563, 586, 601, 602, 741, 816], "ζ = 1/2": [300, 300, 301, 301, 372, 372, 572, 572, 599, 599, 790, 790]}}, "density_of_states": {"bin_width_cm-1": 50, "percent_of_modes": [0, 0, 1, 2, 4, 10, 28, 5, 0, 0, 4, 13, 14, 6, 3, 4, 6]}, "mean_frequency_cm-1": 478, "mean_frequency_by_element_cm-1": {"V": 320, "B": 636}, "debye_temperature_of_the_mean_frequency_K": 917, "widest_gap_cm-1": 142, "branch_groups": [{"branches": 6, "range_cm-1": [0, 375], "kinetic_energy_percent": {"V": 96}}, {"branches": 6, "range_cm-1": [517, 818], "kinetic_energy_percent": {"B": 96}}], "zero_point_energy_meV_per_atom": 88.9, "vibrational_free_energy_meV_per_atom": {"50 K": 89, "100 K": 89, "200 K": 85, "298 K": 76, "600 K": 18, "1000 K": -113}, "vibrational_entropy_J_per_K_mol_atoms": {"50 K": 0.1, "100 K": 1.1, "200 K": 6.0, "298 K": 11.5, "600 K": 25.2, "1000 K": 37.0}, "isochoric_heat_capacity_J_per_K_mol_atoms": {"50 K": 0.4, "100 K": 3.4, "200 K": 11.2, "298 K": 16.3, "600 K": 22.1, "1000 K": 23.9}, "isochoric_specific_heat_at_298_K_J_per_g_K": 0.527, "mean_on_site_force_constant_N_per_m": {"V": 326, "B": 266}, "rms_displacement_along_one_axis_at_298_K_Å": {"V": 0.045, "B": 0.057}, "rms_displacement_along_one_axis_at_0_K_Å": {"V": 0.033, "B": 0.051}, "rms_displacement_by_axis_at_298_K_Å": {"V": {"a": 0.046, "b": 0.044, "c": 0.044}, "B": {"a": 0.058, "b": 0.059, "c": 0.054}}}, "measured": ["Measured: heat capacity 18.01 J/(K·mol of atoms) (298 K).", "Measured: heat capacity 36.02 J/(mol K), or 18.01 J/(K·mol of atoms) (298 K).", "Measured: heat capacity 36.02 J/(mol K) (298 K).", "Measured: standard entropy 29.29 J/(mol K) (298 K).", "Measured: standard entropy 28 J/(mol K) (298 K)."], "ground_state": {"method": "r²SCAN", "program": "dft", "energy_above_hull_meV_per_atom": 0, "magnetic_order": "none"}, "notes_on_the_results": {"notes": ["The zone's boundary is listed only where a wave doubles the cell. The softest mode there has 85% of its kinetic energy on V and 15% on B, and moves the atoms mostly along a."]}, "run_times": {"this_property": ["r²SCAN single point (4 atoms, 4,096 k-points): 5 s on 4 vCPUs (AMD EPYC).", "r²SCAN single point, 42 runs: from 8 s (4 atoms, 4,096 k-points) to 1.8 min (16 atoms, 1,024 k-points) on 16 vCPUs, summing to 40 min.", "phonopy, phonon spectrum and thermal properties from given force constants (4 atoms): 1 s on 4 vCPUs (Intel Xeon).", "phonopy, phonon density of states from given force constants (4 atoms): 1 s on 4 vCPUs (Intel Xeon).", "phonopy, phonon dispersion from given force constants (4 atoms): 1 s on 4 vCPUs (Intel Xeon).", "Together these used 11 vCPU-hours."]}}